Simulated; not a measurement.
{"formula": "KCo3Fe(PO4)3", "space_group": "Pnnm", "property": "band gap", "method": {"name": "HSE06, without phonons or spin–orbit coupling", "program": "dft", "known_error": "In our tests on 44 magnetic insulators of 3d metals, HSE06 missed the measured gap, mostly an edge of absorption, by 0.7 eV on average, and was usually too wide."}, "notes": ["The least direct gap is taken within one spin.", "Excitations within a partly filled d shell can absorb light far below this gap.", "Coordinates of k are in the reciprocal axes of the conventional cell.", "The remaining notes are on the crystal's structure and ground state.", "r²SCAN+U can choose the wrong magnetic order, or give one to a crystal that really has none."], "caution": "The crystal's structure or ground state is in some doubt; see the notes after the results.", "values": {"band_gap_eV": 3.18, "gap_type": "indirect, but nearly direct", "valence_top_at": "zone-boundary point k = (0, 0.5, 0.5)", "conduction_bottom_at": "Γ", "least_direct_gap_eV": 3.19, "least_direct_gap_at": "zone-boundary point k = (0.5, 0, 0.5)", "sizes_of_the_largest_moments_within_atomic_spheres_μB": {"Fe": 3.44, "Co": 2.63}}, "structure": {"cell": {"a": 9.682, "b": 16.552, "c": 6.189}, "sites": [["K", "4g", 0.2012, 0.0346, 0], ["Co", "4g", 0.0417, 0.5904, 0], ["Co", "8h", 0.2445, 0.297, 0.2508], ["Fe", "4g", 0.4841, 0.6406, 0], ["P", "4g", 0.0378, 0.2182, 0], ["P", "4g", 0.2887, 0.4617, 0], ["P", "4g", 0.4526, 0.1664, 0], ["O", "4g", 0.102, 0.3057, 0], ["O", "4g", 0.1208, 0.7752, 0], ["O", "4g", 0.131, 0.4766, 0], ["O", "4g", 0.3568, 0.5435, 0], ["O", "4g", 0.388, 0.8214, 0], ["O", "4g", 0.3813, 0.2528, 0], ["O", "8h", 0.0932, 0.6215, 0.2983], ["O", "8h", 0.0943, 0.1785, 0.2049], ["O", "8h", 0.1681, 0.9102, 0.3009]], "relaxed_in": "r²SCAN+U (U = 2.3 eV on Co and 2.5 eV on Fe)", "starting_structure": "a calculated one from the Materials Project"}, "ground_state": {"method": "r²SCAN+U", "program": "dft", "energy_above_hull_meV_per_atom": 1, "band_gap_eV": 2.33, "magnetic_order": "ferrimagnetic", "kind_of_order_is_decided_in_this_method": false}, "notes_on_the_results": {"notes": ["Both edges belong to the minority spin.", "The remaining notes are on the crystal's structure and ground state.", "The magnetic order is undecided, since the lowest states are too close to rank with confidence."]}, "run_times": {"this_property": ["HSE06 single point with band energies (80 atoms, 6 k-points, bands at 2 k-points, spin-polarised): 3.9 min on 32 vCPUs (Intel Xeon)."]}}